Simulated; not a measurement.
{"formula": "(NH4)2CO3·H2O", "space_group": "Pnma", "property": "electric field gradients and quadrupole couplings", "method": {"name": "r²SCAN+rVV10", "program": "dft", "known_error": "In our tests on 74 crystals, 83 quadrupole couplings of various elements lay typically 10% from the measured ones, and within 25% four times in five, though small ones can be far off."}, "notes": ["The gradients are for atoms at rest. Vzz is the tensor's principal value of largest size. A coupling is the size of eQVzz/h, for the isotope's tabulated quadrupole moment Q (Stone, IAEA, INDC(NDS)-0833, 2021). A site's number counts its element's sites in the structure's order.", "Our tests had no ²H, and no ¹⁴N in a molecule. Where water or a CH₃, NH₃ or NH₄ group turns, a measured coupling is an average, and can be far smaller.", "The remaining notes are on the crystal's structure and ground state.", "In a crystal of molecules, the gap in r²SCAN+rVV10 was typically 35 to 45% narrower than by G₀W₀ in our tests."], "caution": "Some of these results are doubtful; see the notes after them.", "structure": {"cell": {"a": 11.826, "b": 4.382, "c": 11.087}, "sites": [["C", "4c", 0.2019, 0.25, 0.1201], ["H", "4c", 0.3046, 0.25, 0.9211], ["H", "4c", 0.3576, 0.25, 0.2983], ["H", "4c", 0.4487, 0.25, 0.9055], ["H", "4c", 0.4897, 0.25, 0.3578], ["H", "8d", 0.1181, 0.5593, 0.9293], ["H", "8d", 0.1266, 0.0717, 0.584], ["H", "8d", 0.1323, 0.5568, 0.3067], ["O", "4c", 0.0914, 0.25, 0.5459], ["O", "4c", 0.1231, 0.25, 0.2], ["O", "4c", 0.1768, 0.25, 1.0069], ["O", "4c", 0.3066, 0.25, 0.1524], ["N", "4c", 0.3715, 0.25, 0.8603], ["N", "4c", 0.4033, 0.25, 0.379]], "relaxed_in": "r²SCAN+rVV10", "starting_structure": "a calculated one from the Materials Cloud three-dimensional crystals database, as copied in the data set Massive Atomic Diversity"}, "values": {"sites": {"C": {"Vzz_1e21_V_per_m2": 3.07, "asymmetry": 0.04}, "H1": {"Vzz_1e21_V_per_m2": 2.46, "asymmetry": 0.0, "isotope": "2H", "quadrupole_coupling_size_MHz": 0.17, "highest_NQR_line_MHz": 0.128}, "H2": {"Vzz_1e21_V_per_m2": 2.28, "asymmetry": 0.0, "isotope": "2H", "quadrupole_coupling_size_MHz": 0.158, "highest_NQR_line_MHz": 0.118}, "H3": {"Vzz_1e21_V_per_m2": 2.43, "asymmetry": 0.0, "isotope": "2H", "quadrupole_coupling_size_MHz": 0.168, "highest_NQR_line_MHz": 0.126}, "H4": {"Vzz_1e21_V_per_m2": 2.19, "asymmetry": 0.01, "isotope": "2H", "quadrupole_coupling_size_MHz": 0.151, "highest_NQR_line_MHz": 0.114}, "H5": {"Vzz_1e21_V_per_m2": 2.59, "asymmetry": 0.02, "isotope": "2H", "quadrupole_coupling_size_MHz": 0.179, "highest_NQR_line_MHz": 0.135}, "H6": {"Vzz_1e21_V_per_m2": 3.41, "asymmetry": 0.11, "isotope": "2H", "quadrupole_coupling_size_MHz": 0.236, "highest_NQR_line_MHz": 0.183}, "H7": {"Vzz_1e21_V_per_m2": 2.61, "asymmetry": 0.01, "isotope": "2H", "quadrupole_coupling_size_MHz": 0.181, "highest_NQR_line_MHz": 0.136}, "O1": {"Vzz_1e21_V_per_m2": -12.7, "asymmetry": 0.88, "isotope": "17O", "quadrupole_coupling_size_MHz": 7.89, "highest_NQR_line_MHz": 2.13}, "O2": {"Vzz_1e21_V_per_m2": 11.6, "asymmetry": 0.97, "isotope": "17O", "quadrupole_coupling_size_MHz": 7.19, "highest_NQR_line_MHz": 1.91}, "O3": {"Vzz_1e21_V_per_m2": 12.0, "asymmetry": 0.95, "isotope": "17O", "quadrupole_coupling_size_MHz": 7.46, "highest_NQR_line_MHz": 1.99}, "O4": {"Vzz_1e21_V_per_m2": -11.8, "asymmetry": 0.98, "isotope": "17O", "quadrupole_coupling_size_MHz": 7.32, "highest_NQR_line_MHz": 1.94}, "N1": {"Vzz_1e21_V_per_m2": 0.27, "asymmetry": 0.86, "Vzz_axis": "along b", "isotope": "14N", "quadrupole_coupling_size_MHz": 0.136, "highest_NQR_line_MHz": 0.131}, "N2": {"Vzz_1e21_V_per_m2": -0.45, "asymmetry": 0.62, "Vzz_axis": "at 79° to the line to its nearest atom, an H", "isotope": "14N", "quadrupole_coupling_size_MHz": 0.223, "highest_NQR_line_MHz": 0.202}}}, "ground_state": {"method": "r²SCAN+rVV10", "program": "dft", "energy_above_hull_meV_per_atom": 0, "magnetic_order": "none"}, "notes_on_the_results": {"notes": ["By Löwdin's projections, N1's p orbital along the axis of Vzz holds 1.41 electrons, and the two across it 1.42 each on average; N2's p orbital along the axis of Vzz holds 1.44 electrons, and the two across it 1.42 each on average. These counts move charge from anions to cations, so they compare only between sites with like neighbours, and to about 0.03 electron. In our tests an imbalance of under 0.2 electron followed the gradient poorly.", "Where the asymmetry is near 1, Vzz's sign and axis say little."]}, "run_times": {"this_property": ["r²SCAN+rVV10 single point with electric field gradients (68 atoms, 84 k-points): 24 s on 16 vCPUs (AMD EPYC).", "r²SCAN+rVV10 single point (68 atoms, 84 k-points): 25 s on 16 vCPUs (AMD EPYC).", "Together these used 13 vCPU-minutes."]}}